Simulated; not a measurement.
{"formula": "MgNi2Ga2", "space_group": "P4/mbm", "property": "optical response and colour of a metal", "method": {"name": "r²SCAN", "program": "dft", "known_error": "In our tests on 21 metals, its reflectance near 633 nm missed the measured one by 4 percentage points in the median, but by 19 to 28 in copper, TiN and AuAl₂, and in an earlier test by 38 in VN."}, "notes": ["The spectrum is that of independent particles, without local fields or spin–orbit coupling. The free electrons' damping isn't calculated, but taken as 0.1 eV. The transitions between bands are smeared by 0.1 eV, and their lifetimes, which would smooth peaks and dips, are left out.", "A reflectance is a flat surface's at normal incidence, and the colour is that of its mirror reflection in daylight. They and ε are means over polarisations. The film is free-standing and has that mean ε, and the sunlight is AM1.5G. The sphere is far smaller than the wavelength, and a value for a range is a mean over photon energy.", "The lowest plasmon is taken as the first energy at which ε₁ rises through zero with an ε₂ under 2, or under 5 if that zero is sharp. The strongest peak of energy loss can lie far higher. Over 8 eV ε₁ often grazes zero, so the plasmon can be many eV wide, and another zero could have counted. Its energy hasn't been tested against measurement."], "values": {"unscreened_plasma_energy_of_free_electrons_eV": 4.8, "polarisation_of_plasmon_and_onset": "none, as they are those of the mean ε", "lowest_plasmon_eV": 14.85, "interband_onset_eV": null, "reflectance_percent": {"450 nm": 44, "550 nm": 57, "633 nm": 58, "650 nm": 58}, "permittivity_at_633_nm": {"ε1": -2.0, "ε2": 18}, "interband_ε2": {"0.5 eV": 42, "0.75 eV": 59, "1 eV": 35, "1.25 eV": 23, "1.5 eV": 20, "2 eV": 18, "3 eV": 9.9, "5 eV": 12}, "plasmonic_quality_−ε1/ε2_at_633_nm": 0.11, "colour_CIELAB": {"L*": 80, "a*": -3, "b*": 12, "C*": 12}, "sunlight_absorbed_by_an_opaque_piece_percent": 41, "daylight_through_a_10_nm_film_percent": 27, "width_of_hyperbolic_range_eV": 0.0, "absorption_of_a_small_sphere_in_water_um2_per_um3": {"400 to 700 nm": 18, "700 to 1350 nm": 5.6}, "mean_interband_ε2_from_800_to_2500_nm": 36}, "structure": {"cell": {"a": 6.965, "c": 2.775}, "sites": [["Mg", "2a", 0, 0, 0], ["Ni", "4h", 0.1653, 0.6653, 0.5], ["Ga", "4g", 0.3674, 0.8674, 0]], "relaxed_in": "r²SCAN", "starting_structure": "a calculated one from the Alexandria database"}, "ground_state": {"method": "r²SCAN", "program": "dft", "energy_above_hull_meV_per_atom": 70, "magnetic_order": "none"}, "notes_on_the_results": {"notes": ["The mean ε₁ first rises through zero at 2.80 eV, but with an ε₂ of 9.8 that is too damped to count as a plasmon. The lowest zero that is sharp, or has little loss, is the plasmon at 14.85 eV. By axis, the lowest plasmons are: none under 8 eV (a zero at 2.91 eV is too damped) across c and 1.26 eV along c.", "Up to 8 eV, the mean ε₂ of the transitions between bands has local peaks of 60 at 0.8 eV and 16 at 4.7 eV. It is already over 1 at 0.3 eV, the lowest energy that is looked at, so no onset is given. A clear window, in which it stays under 1 just above the plasmon, is looked for only where the plasmon lies under 5 eV.", "At 633 nm, by axis, ε is −8.8 + 18i across c and 12 + 19i along c. Depending on the polarisation, it reflects 63% across c and 47% along c, a contrast of 16 points.", "Between 0.5 and 5 eV, a small sphere of it in water absorbs with its most prominent peak at 1.21 eV, where its cross-section for each volume is 10 μm² per μm³ and ε is −2.5 + 5.2i for the polarisation that absorbs most. By 5 eV that cross-section has risen further, to 46. The sphere's plasmon needs ε₁ near −3.5 and a small ε₂.", "From 1.26 eV to 2.91 eV, ε₁ is negative for one polarisation and positive for another, and that is the widest of several such stretches. But to count as hyperbolic it has to be larger in size than ε₂ in both, and no such range is 0.05 eV wide. Within that stretch it comes nearest at 1.68 eV, where ε is −12 + 23i across c and 16 + 13i along c."]}, "run_times": {"this_property": ["r²SCAN single point with independent-particle optics (10 atoms, 450 k-points, 225-point k-mesh for the optics, 137 bands, k·p interpolation between the k-points): 1.9 min on 4 vCPUs (Intel Xeon)."]}}